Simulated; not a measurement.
{"formula": "SnTe2", "space_group": "Pbca", "property": "surface energy and work function", "of": {"face": "(0 0 1)", "termination": "Te, with Sn at 0.81 Å beneath it as cut"}, "method": {"name": "r²SCAN+rVV10 on a slab", "program": "dft", "known_error": "In our r²SCAN tests, work functions were 0.2 eV too low on average and up to 0.7 (37 faces of 16 crystals), and five elements' mean surface energies within 21% of measurement; compounds' are untested."}, "notes": ["The surface stress is rough: in our test on one face of a metal, it went from 0.8 to 1.9 N/m with the mesh and the thickness.", "The cut breaks 7.0 Sn–Te (3.18 Å) bonds per nm², for the two new faces together.", "The slab is bare and stoichiometric. A learned potential (PET-OMat) chose its cut and starting positions, from which r²SCAN+rVV10 relaxed it. A reconstruction may have been missed, and no other thickness was tried.", "The values leave out spin–orbit coupling.", "The remaining notes are on the crystal's structure and ground state.", "The crystal's structure is within 0.1 Å of space group Pa-3."], "caution": "Some of these results are doubtful; see the notes after them.", "structure": {"cell": {"a": 7.51, "b": 7.566, "c": 7.558}, "sites": [["Sn", "4a", 0, 0, 0], ["Te", "8c", 0.1047, 0.1069, 0.3932]], "relaxed_in": "r²SCAN+rVV10", "starting_structure": "a calculated one from the Open Quantum Materials Database", "slab": {"atoms": 24, "thickness_A": 15.1, "surface_cell": {"a": 7.51, "b": 7.57, "gamma": 90.0}}}, "values": {"surface_energy_J_per_m2": 0.2, "work_function_eV": null, "tensile_surface_stress_averaged_over_directions_N_per_m": 0.6, "outer_atoms_move_out_from_slab_middle_A": {"Te": -0.08}}, "ground_state": {"method": "r²SCAN+rVV10", "program": "dft", "energy_above_hull_meV_per_atom": 91, "magnetic_order": "none"}, "notes_on_the_results": {"notes": ["The crystal has next to no gap, but the slab has one of 0.46 eV, and its Fermi level is taken at the middle of that. So its levels are unreliable, and aren't given as values.", "The atoms of so soft a crystal can stay where the learned potential left them, with forces under the limit, so the outer atoms' moves are unsure.", "The remaining notes are on the crystal's structure and ground state.", "Another structure of this formula, one built by analogy with a form of SnS₂, in space group P6_3mc, lies 48 meV per atom below the crystal.", "Spin–orbit coupling takes the ground state's density of states at the Fermi level from 0.17 to 0.23 per eV per atom."]}, "run_times": {"this_property": ["The learned potential PET-OMat, first guess at the structure, which DFT may not use (12 atoms): 11 s on 4 vCPUs (AMD EPYC).", "The learned potential PET-OMat, screening and relaxations of candidate slabs, 3 runs (at most 112 atoms): from 50 s (1 face) to 6.9 min (12 faces) on 16 vCPUs (AMD EPYC), summing to 8.7 min.", "r²SCAN+rVV10 relaxation in a fixed cell, 3 runs (24 atoms, 25 k-points, cell with vacuum, 5 steps): 35 to 41 s each on 16 vCPUs, summing to 1.9 min.", "r²SCAN+rVV10 single point, 6 runs: from 13 s (12 atoms, 576 k-points) to 52 s (24 atoms, 64 k-points, cell with vacuum) on 16 vCPUs (AMD EPYC), summing to 3.3 min.", "r²SCAN+rVV10 single point with band energies, 3 runs (24 atoms, 64 k-points, bands at 16 k-points, cell with vacuum): 53 to 74 s each on 16 vCPUs (AMD EPYC), summing to 3.2 min.", "Together these used 4.6 vCPU-hours.", "These runs were for 3 cuts of its faces together."]}}